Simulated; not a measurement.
{"formula": "Zr3FeIr2ZnAl2", "space_group": "Amm2", "property": "magnetic ground state among collinear orders", "method": {"name": "r²SCAN", "program": "dft", "known_error": "On metals of V to Ni other than oxides and halides in our tests, it told rightly whether a magnet has a net moment or is an antiferromagnet in 82 of 96, made strong magnets' net moments 14% too large on average, and gave moments to 13 of 22 that have no magnetic order. Its competing phases and elements may have used any of our builds. Put on one zero, their energies agreed within 0.13 meV per atom in nine of ten, but about one magnetic run in fifty ended in another state."}, "notes": ["The moments are spins alone, and a site's is that within a sphere whose radius is about 0.4 of its atom's shortest bond.", "A label such as Zr1 counts that element's sites, in the structure's order.", "The values with spin–orbit coupling rest on a further run, with no atom moved and the spins started along c. All the others leave it out.", "r²SCAN puts the magnetic metals Cr, Fe and Co too low in energy beside many of their compounds, so one that has been made can seem unstable, most of all where that element is among its competing phases.", "Plain r²SCAN's moments in the antiferromagnetic metals that we tested were about right where the measured ones are large, but 1 to 2 μB too high where those are about 2 μB or less. Plain r²SCAN also gives moments, small or large, to many metals that have no magnetic order."], "caution": "Some of these results are doubtful; see the notes after them.", "values": {"magnetic_order": "antiferromagnetic", "kind_of_order_is_decided_in_this_method": true, "net_moment_μB_per_formula_unit": 0.0, "site_moments_μB": {"Zr1": [0.15, -0.15, 0.09, -0.09], "Zr2": [0.12, -0.12, 0.09, -0.09], "Fe": [2.32, -2.32, 2.29, -2.29]}, "with_spin_orbit": {"sizes_of_spin_moments_μB": {"Zr": 0.11, "Fe": 2.31}}, "without_it_on_the_same_k_points": {"sizes_of_spin_moments_μB": {"Zr": 0.12, "Fe": 2.32}}, "list_of_orders": [{"order": "the ground state's order (spins opposed in all of the Fe–Fe pairs at 3.25 Å, 3/4 at 7.33 Å and half at 7.36 Å)", "energy_meV_per_magnetic_atom": -57}, {"order": "spins opposed in all of the Fe–Fe pairs at 3.25 Å, half at 7.33 Å and all at 7.36 Å", "energy_meV_per_magnetic_atom": -56}, {"order": "spins opposed in all of the Fe–Fe pairs at 3.25 Å, all at 7.33 Å and none at 7.36 Å", "energy_meV_per_magnetic_atom": -56}, {"order": "spins opposed in all of the Fe–Fe pairs at 3.25 Å, half at 7.33 Å and none at 7.36 Å", "energy_meV_per_magnetic_atom": -49}, {"order": "parallel spins", "energy_meV_per_magnetic_atom": 0}]}, "structure": {"cell": {"a": 3.259, "b": 12.687, "c": 7.327}, "sites": [["Zr", "2a", 0, 0, 0], ["Zr", "4d", 0, 0.1937, 0.4081], ["Fe", "2a", 0, 0, 0.6129], ["Ir", "4e", 0.5, 0.1695, 0.1023], ["Zn", "2b", 0.5, 0, 0.3371], ["Al", "4e", 0.5, 0.1332, 0.7396]], "relaxed_in": "r²SCAN", "starting_structure": "a calculated one from the Open Quantum Materials Database"}, "ground_state": {"method": "r²SCAN", "program": "dft", "energy_above_hull_meV_per_atom": 119}, "notes_on_the_results": {"notes": ["By their coarse meshes of k-points, the list's energies can be several meV off.", "Spins are opposed in all of the Fe–Fe pairs at 3.26 Å.", "This is the lowest state found from 19 collinear starts. The list's distances and energies, per Fe, are from rougher runs with fewer k-points, on the structure to which parallel spins first relaxed. With the two compared states relaxed and with the full k-points, this state lies 58 meV per Fe below parallel spins. The list leaves out further states, from −37 up.", "Parallel spins gain 9.1 meV per Fe in another structure, to which an opposed order led, and the comparison allows for that."]}}